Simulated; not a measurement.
{"material": "amorphous HfO₂", "defect": "interstitial Pt", "method": "These results are calculated by density functional theory, in the hybrid HSE06 unless a key names another functional. The film is modelled by 6 periodic cells, with no surface, which were chosen from 12 for a low energy and a wide gap. First the learned potential PET-MAD-S 1.6 quenched them from the melt at about 70 K/ps, with springs to keep hot anions from pairing. r²SCAN then aged each by keeping whichever of over 100 local disturbances lowered it, and r²SCAN+rVV10 relaxed it to zero stress. Plain r²SCAN then relaxed its atoms once more. Each site is a random hollow of a cell. The film only relaxes about the defect, and isn't melted or annealed with it, so an impurity that was there during growth may be bonded otherwise. The search can move the defect by a bond or more, and to another place at each charge. Our plane-wave PAW DFT code relaxed each charge at fixed volume and spin, first in r²SCAN (500 eV) from distorted starts and from the neighbouring charges' structures, and then in HSE06 (450 eV) from the best of those, at Γ. Spin–orbit coupling and zero-point motion are left out. Charged cells have Kumagai and Oba's correction, and vertical levels that of Gake et al., both in our own code, with the film's dielectric constants from perturbation theory in r²SCAN, at Γ in one to three of its cells.", "known_error": "In our tests, mostly on vacancies, H and main-group guests in oxides and nitrides, a site's thermodynamic level in HSE06 moved by 0.05 eV in VASP at the same structures (root mean square), by 0.2 in a cell four times as large, and by 0.2 with 60% more starts, which moved a mean of six sites by 0.1. Most hardly moved, and a few by 1 eV or more. Those starts moved HSE06's vertical levels by 0.4 eV, and formation energies in both HSE06 and r²SCAN by 0.2, apart from two sites in Si₃N₄. Where we compared them, HSE06's gaps of such cells lay from about 1.5 eV under measured ones (SiO₂ and AlN) to about 1 over (Nb₂O₅), so whether a level near an edge is in a real film's gap isn't settled.", "check_against_measurements": "In HSE06, eleven vertical levels in amorphous oxides were 0.9 eV from measured absorption, photoemission and detrapping energies (root mean square), which misses our bar of 0.6, though an absorption also has the attraction that these leave out. The error in a change was 1.2 eV, against 2.1 for predicting none. HSE06's thermodynamic levels in two silicate glasses failed against redox potentials in melts: under 80% of pairs were in order, and changes were worse than predicting none. A melt compensates each charge and these cells don't, and the errors follow the defect's charge, by about 1 eV for each unit.", "definitions": "A level is the Fermi level at which two relaxed charges are equal in energy, whatever barrier lies between them. A vertical level keeps the atoms of its first charge, and has no attraction between electron and hole. Each method's edges are its own highest filled and lowest empty levels of the same cell with nothing added. They can be tail states, and they and the film's own traps can lie on the miscoordinated atoms that a fast quench leaves. U is the level at which a charge gains an electron less that at which it loses one. It is given only at sites where every carrier is on or beside the defect, and the spin on the Pt changes in both steps with no bond between anions made or broken, so its mean needn't be the difference of the mean levels. A carrier counts as spread if under about half of it lies in a sphere of 15 atoms' volume. So small a cell can't hold a shallow, hydrogen-like state. A state with no unpaired electron is spin-restricted. Each method has its own state of each charge, which is the lowest that it found, except that one with a spread carrier has to be 0.7 eV lower to count, and one with a carrier trapped elsewhere 0.5 eV. Charges that weren't tried can be lower, as the film itself can trap further carriers. A bond is any contact within 0.45 Å of the covalent radii's sum that no third atom bridges at over 80°. Formation energies have the Fermi level at the method's own valence edge, and exchange atoms with fcc Pt. They leave out what the glass itself gained, where undoing the defect shows a gain. If the Pt held all the change, its formal valence would be the charge. An atom's spin or share is that in its Voronoi cell.", "charges_tried": ["+4", "+3", "+2", "+1", "0", "−1"], "site": "6 of 6", "place_angstrom": [3.14, 10.97, 4.68], "the_host_cells_atoms_by_number_of_bonds_in_r2scan": {"Hf": {"5": 1, "6": 12, "7": 19, "8": 4}, "O": {"2": 3, "3": 42, "4": 25, "5": 2}}, "structure_before_relaxing_made_from_the_r2scan_host": {"lattice_angstrom": [[11.318, 0.218, -0.187], [0.216, 10.967, -0.018], [-0.187, -0.018, 10.689]], "positions_angstrom": {"Hf1": [10.1, 7.27, 6.88], "Hf2": [10.08, 7.34, -0.16], "Hf3": [4.22, 4.71, 1.27], "Hf4": [3.18, 8.56, 7.41], "Hf5": [4.3, 5.72, 5.97], "Hf6": [0.74, 1.91, 9.26], "Hf7": [3.31, 7.65, 10.53], "Hf8": [9.92, 6.94, 3.65], "Hf9": [4.31, 1.42, 3.61], "Hf10": [8.03, 4.73, 6.18], "Hf11": [7.99, 10.23, 10.1], "Hf12": [1.18, 5.61, 9.34], "Hf13": [7.8, 1.91, 4.42], "Hf14": [5.63, 3.45, 8.88], "Hf15": [8.94, 9.8, 5.06], "Hf16": [10.22, 3.78, 3.94], "Hf17": [-0.33, 9.79, 8.67], "Hf18": [8.78, 4.35, 9.51], "Hf19": [6.71, 10.39, 2.45], "Hf20": [6.57, 7.14, 8.35], "Hf21": [2.04, 3.28, 3.38], "Hf22": [1.45, 6.5, 2.17], "Hf23": [1.15, 5.49, 5.66], "Hf24": [7.9, 4.55, 2.11], "Hf25": [3.75, 8.6, 3.21], "Hf26": [6.62, 7.55, 4.53], "Hf27": [10.22, 2.08, 1.03], "Hf28": [1.9, 0.21, 1.03], "Hf29": [3.78, 1.9, 6.77], "Hf30": [4.54, -0.04, 9.56], "Hf31": [0.54, 1.5, 5.99], "Hf32": [6.94, 7.34, 1.05], "Hf33": [6.18, 10.42, 6.59], "Hf34": [1.08, 9.06, 5.13], "Hf35": [10.05, 9.96, 1.89], "Hf36": [8.76, 1.84, 7.6], "O37": [9.69, 5.17, 2.56], "O38": [3.11, 9.21, 5.15], "O39": [9.78, 5.43, 5.28], "O40": [1.72, 8.12, 3.36], "O41": [7.88, 0.41, 6.14], "O42": [3.01, 9.28, 1.21], "O43": [3.91, 9.16, 9.28], "O44": [-0.02, 0.03, 1.91], "O45": [1.46, 3.71, 9.03], "O46": [4.67, 6.93, 7.61], "O47": [5.22, 1.12, 5.49], "O48": [6.82, 5.11, 8.75], "O49": [8.09, 9.11, 1.48], "O50": [5.84, 8.35, 2.53], "O51": [0.67, 3.43, 5.29], "O52": [7.43, 2.56, 8.99], "O53": [6.85, 9.63, 4.55], "O54": [2.89, 4.73, 4.82], "O55": [10.83, 1.2, 7.48], "O56": [6.56, 8.44, 6.69], "O57": [8.64, 3.49, 0.59], "O58": [6.64, 10.46, 8.54], "O59": [4.18, 3.32, 2.84], "O60": [8.41, 6.46, 7.53], "O61": [6.31, 1.42, 3.07], "O62": [10.65, 7.96, 8.67], "O63": [4.65, 7.15, 4.48], "O64": [10.56, 7.67, 1.81], "O65": [8.84, 0.55, 0.82], "O66": [4.28, 10.51, 7.26], "O67": [7.81, 4.04, 4.18], "O68": [8.43, 6.07, 0.42], "O69": [6.09, 5.48, 1.71], "O70": [6.28, 10.68, 0.41], "O71": [13.85, 1.58, 2.38], "O72": [8.97, 2.56, 2.78], "O73": [8.68, 7.77, 5.19], "O74": [9.27, 3.87, 7.57], "O75": [4.69, 10.48, 3.01], "O76": [0.48, 5.53, 3.71], "O77": [0.31, 5.68, 7.47], "O78": [3.1, 5.57, 10.33], "O79": [8.67, 10.98, 3.39], "O80": [-0.68, 5.29, -0.74], "O81": [1.95, 1.55, 7.47], "O82": [4.43, 3.86, 7.11], "O83": [10.03, 2.55, 9.59], "O84": [2.17, 4.61, 1.87], "O85": [4.95, 3.51, 10.67], "O86": [4.87, 1.65, 8.45], "O87": [10.4, 9.15, 3.78], "O88": [9.76, 2.22, 5.3], "O89": [2.78, 1.97, 4.98], "O90": [3.51, 6.84, 1.9], "O91": [2.57, 6.8, 6.28], "O92": [0.65, 10.94, 4.84], "O93": [10.21, 9.42, -0.15], "O94": [1.0, 6.91, 0.3], "O95": [5.38, 7.29, 10.3], "O96": [8.98, 0.03, 8.69], "O97": [7.32, 2.83, 6.29], "O98": [11.37, 7.46, 5.24], "O99": [12.01, 2.19, 11.05], "O100": [2.2, 7.41, 8.86], "O101": [10.13, 9.39, 6.61], "O102": [0.15, 2.76, 2.81], "O103": [7.8, 8.15, 9.74], "O104": [3.03, 0.9, 10.38], "O105": [7.86, 6.76, 3.06], "O106": [1.33, 9.34, 7.2], "O107": [0.72, -0.22, 9.83], "O108": [6.39, 5.84, 5.77], "Pt109": [3.14, 10.97, 4.68]}}, "gap_in_hse06_ev": 5.61, "gap_in_r2scan_ev": 4.49, "levels": [{"charges": "+4/+3", "above_valence_edge_in_hse06_ev": 1.87, "below_conduction_edge_in_hse06_ev": 3.74, "above_valence_edge_in_r2scan_ev": 1.14}, {"charges": "+3/+2", "above_valence_edge_in_hse06_ev": 1.3, "below_conduction_edge_in_hse06_ev": 4.31, "above_valence_edge_in_r2scan_ev": 0.64}, {"charges": "+2/+1", "above_valence_edge_in_hse06_ev": 2.99, "below_conduction_edge_in_hse06_ev": 2.62, "above_valence_edge_in_r2scan_ev": 2.03}, {"charges": "+1/0", "above_valence_edge_in_hse06_ev": 1.92, "below_conduction_edge_in_hse06_ev": 3.69, "above_valence_edge_in_r2scan_ev": 1.18}, {"charges": "0/−1", "above_valence_edge_in_hse06_ev": 4.47, "below_conduction_edge_in_hse06_ev": 1.15, "above_valence_edge_in_r2scan_ev": 3.56}, {"charges": "+4/+2", "above_valence_edge_in_hse06_ev": 1.59, "below_conduction_edge_in_hse06_ev": 4.02, "above_valence_edge_in_r2scan_ev": 0.89}, {"charges": "+2/0", "above_valence_edge_in_hse06_ev": 2.45, "below_conduction_edge_in_hse06_ev": 3.16, "above_valence_edge_in_r2scan_ev": 1.6}], "vertical_levels": [{"from_charge": "+4", "to_charge": "+3", "above_valence_edge_in_hse06_ev": 3.69, "below_conduction_edge_in_hse06_ev": 1.92}, {"from_charge": "+3", "to_charge": "+4", "above_valence_edge_in_hse06_ev": 0.02, "below_conduction_edge_in_hse06_ev": 5.59}, {"from_charge": "+3", "to_charge": "+2", "above_valence_edge_in_hse06_ev": 2.99, "below_conduction_edge_in_hse06_ev": 2.62}, {"from_charge": "+2", "to_charge": "+3", "above_valence_edge_in_hse06_ev": -0.32, "below_conduction_edge_in_hse06_ev": 5.93, "notes_on_hse06": ["Here it lies within the valence band."]}, {"from_charge": "+2", "to_charge": "+1", "above_valence_edge_in_hse06_ev": 4.9, "below_conduction_edge_in_hse06_ev": 0.71}, {"from_charge": "+1", "to_charge": "+2", "above_valence_edge_in_hse06_ev": 0.56, "below_conduction_edge_in_hse06_ev": 5.05}, {"from_charge": "+1", "to_charge": "0", "above_valence_edge_in_hse06_ev": 3.45, "below_conduction_edge_in_hse06_ev": 2.16}, {"from_charge": "0", "to_charge": "+1", "above_valence_edge_in_hse06_ev": 0.81, "below_conduction_edge_in_hse06_ev": 4.8}, {"from_charge": "−1", "to_charge": "0", "above_valence_edge_in_hse06_ev": 2.6, "below_conduction_edge_in_hse06_ev": 3.02}], "u_by_charge_in_hse06_ev": {"+3": -0.57, "+2": 1.69, "+1": -1.07, "0": 2.55}, "gained_by_the_glass_itself_in_hse06_ev": 0.19, "gained_by_the_glass_itself_in_r2scan_ev": 0.19, "states_in_hse06": [{"charge": "+4", "unpaired_electrons": 0, "carriers": "on or beside the defect", "lowest_of_the_charges_tried_at_fermi_levels": "below 1.59 eV", "formation_energy_in_r2scan_ev": -2.61, "correction_included_in_hse06_ev": 2.63, "bonds_of_the_added_Pt": "O at 1.95, O at 1.98, O at 2.00, O at 2.02, O at 2.03, O at 2.05 Å", "unpaired_electrons_tried_in_either_method": [0, 2, 4], "starts": {"HSE06": 1, "r²SCAN": 22}, "largest_force_ev_per_angstrom": 0.026, "relaxed_positions_of_atoms_that_moved_over_0.15_angstrom": {"Hf4": [3.28, 8.35, 7.49], "Hf5": [4.41, 5.75, 6.07], "Hf12": [1.29, 5.51, 9.38], "Hf13": [7.65, 1.94, 4.44], "Hf14": [5.77, 3.39, 9.01], "Hf16": [10.11, 3.75, 4.04], "Hf21": [1.72, 3.09, 2.33], "Hf23": [1.3, 5.27, 5.66], "Hf27": [10.06, 2.07, 1.05], "Hf28": [1.79, 0.02, 0.98], "Hf29": [3.8, 2.49, 6.67], "Hf30": [4.43, 0.08, 9.55], "Hf31": [0.28, 1.57, 6.03], "Hf34": [0.95, 8.81, 5.05], "O45": [1.58, 3.61, 8.91], "O47": [5.19, 1.39, 5.53], "O48": [6.97, 5.07, 8.84], "O51": [0.38, 3.45, 5.58], "O52": [7.49, 2.43, 9.07], "O54": [3.05, 4.24, 5.68], "O58": [6.49, 10.61, 8.53], "O59": [3.8, 3.41, 2.74], "O66": [4.18, 10.4, 7.16], "O68": [8.54, 6.16, 0.49], "O71": [13.88, 1.41, 2.22], "O72": [8.79, 2.63, 2.77], "O76": [1.08, 5.06, 3.59], "O78": [3.3, 5.61, 10.15], "O82": [4.91, 4.1, 7.27], "O84": [1.99, 4.65, 1.15], "O85": [4.97, 3.38, 10.76], "O86": [4.65, 1.78, 8.36], "O88": [9.65, 2.03, 5.23], "O89": [2.75, 1.6, 5.04], "O92": [0.92, 10.9, 4.96], "O96": [8.86, -0.07, 8.63], "O98": [11.39, 7.21, 5.04], "O99": [12.03, 2.32, 11.19], "O101": [10.43, 9.33, 6.45], "O102": [-0.06, 2.52, 2.97], "O104": [2.74, 0.91, 10.21], "O106": [1.58, 9.46, 7.08], "O107": [0.56, -0.24, 9.89], "Pt109": [2.58, 10.89, 6.1]}}, {"charge": "+3", "unpaired_electrons": 1, "carriers": "on or beside the defect", "formation_energy_in_r2scan_ev": -1.47, "correction_included_in_hse06_ev": 1.76, "bonds_of_the_added_Pt": "O at 1.96, O at 1.98, O at 2.06, O at 2.08, O at 2.34, O at 2.37 Å", "atoms_with_most_spin": [{"atom": "Pt109", "spin": 0.54}, {"atom": "O106", "spin": 0.22, "from_the_added_atom_angstrom": 2.3, "bonds": "Hf at 2.05, Hf at 2.17, Pt at 2.34, Hf at 2.38 Å"}, {"atom": "O89", "spin": 0.18, "from_the_added_atom_angstrom": 2.4, "bonds": "Hf at 2.08, Hf at 2.14, Pt at 2.37, Hf at 2.54, Hf at 2.77 Å"}], "other_minima": [{"uncorrected_energy_over_this_in_hse06_ev": 0.15, "unpaired_electrons": 1}], "unpaired_electrons_tried_in_either_method": [1, 3], "starts": {"HSE06": 2, "r²SCAN": 20}, "largest_force_ev_per_angstrom": 0.01, "relaxed_positions_of_atoms_that_moved_over_0.15_angstrom": {"Hf4": [3.17, 8.41, 7.54], "Hf5": [4.38, 5.83, 6.09], "Hf14": [5.75, 3.38, 8.96], "Hf21": [1.82, 2.82, 2.36], "Hf28": [1.8, -0.08, 0.91], "Hf29": [3.73, 2.57, 6.59], "Hf30": [4.44, 0.08, 9.5], "Hf31": [0.38, 1.62, 5.97], "Hf34": [0.99, 8.88, 5.1], "O47": [5.07, 1.35, 5.56], "O51": [0.41, 3.53, 5.58], "O54": [3.01, 4.38, 5.64], "O58": [6.52, 10.64, 8.52], "O59": [3.91, 3.26, 2.7], "O66": [4.23, 10.36, 7.24], "O71": [13.98, 1.21, 2.17], "O75": [4.71, 10.43, 3.19], "O81": [2.02, 1.58, 7.32], "O82": [4.85, 4.14, 7.26], "O83": [10.16, 2.55, 9.7], "O84": [2.04, 4.61, 1.54], "O86": [4.61, 1.79, 8.31], "O88": [9.71, 2.08, 5.22], "O89": [2.64, 1.94, 4.86], "O92": [1.0, 10.93, 4.94], "O99": [12.09, 2.27, 11.2], "O102": [0.01, 2.52, 3.02], "O104": [2.75, 0.9, 10.18], "Pt109": [2.69, 10.91, 6.12]}}, {"charge": "+2", "unpaired_electrons": 0, "carriers": "on or beside the defect", "lowest_of_the_charges_tried_at_fermi_levels": "above 1.59 eV and below 2.45 eV", "formation_energy_in_r2scan_ev": -0.83, "correction_included_in_hse06_ev": 1.03, "bonds_of_the_added_Pt": "O at 1.99, O at 1.99, O at 2.01, O at 2.11 Å", "other_minima": [{"uncorrected_energy_over_this_in_hse06_ev": 0.18, "unpaired_electrons": 0}], "unpaired_electrons_tried_in_either_method": [0, 2], "starts": {"HSE06": 2, "r²SCAN": 20}, "largest_force_ev_per_angstrom": 0.039, "relaxed_positions_of_atoms_that_moved_over_0.15_angstrom": {"Hf5": [4.33, 5.89, 6.12], "Hf6": [0.9, 1.91, 9.26], "Hf9": [4.32, 1.51, 3.41], "Hf21": [1.85, 2.87, 2.33], "Hf28": [1.83, -0.05, 0.84], "Hf29": [3.62, 2.59, 6.57], "Hf30": [4.45, 0.06, 9.4], "Hf34": [1.03, 8.88, 5.2], "O43": [3.7, 9.28, 9.47], "O45": [1.52, 3.73, 9.19], "O46": [4.68, 7.09, 7.68], "O47": [4.68, 1.0, 5.46], "O51": [0.41, 3.48, 5.59], "O54": [2.98, 4.43, 5.67], "O56": [6.7, 8.49, 6.78], "O58": [6.61, 10.66, 8.53], "O59": [3.97, 3.36, 2.65], "O66": [4.35, 10.24, 7.4], "O71": [14.11, 1.32, 1.99], "O81": [1.93, 1.92, 7.37], "O82": [4.79, 4.15, 7.27], "O84": [2.05, 4.66, 1.54], "O86": [4.65, 1.77, 8.19], "O88": [9.75, 2.04, 5.2], "O89": [2.62, 2.15, 4.66], "O91": [2.53, 6.93, 6.21], "O92": [1.01, 10.88, 4.78], "O99": [12.1, 2.28, 11.19], "O102": [0.05, 2.53, 2.98], "O104": [2.77, 0.94, 10.09], "O107": [0.56, -0.19, 9.83], "Pt109": [2.97, 11.18, 5.09]}}, {"charge": "+1", "unpaired_electrons": 1, "carriers": "on or beside the defect", "formation_energy_in_r2scan_ev": 1.2, "correction_included_in_hse06_ev": 0.45, "bonds_of_the_added_Pt": "O at 1.97, O at 2.01, O at 2.23, Hf at 2.83 Å", "atoms_with_most_spin": [{"atom": "Pt109", "spin": 0.64}, {"atom": "O66", "spin": 0.17, "from_the_added_atom_angstrom": 2.2, "bonds": "Hf at 2.00, Hf at 2.17, Pt at 2.23, Hf at 2.74 Å"}], "unpaired_electrons_tried_in_either_method": [1, 3], "starts": {"HSE06": 2, "r²SCAN": 19}, "largest_force_ev_per_angstrom": 0.042, "relaxed_positions_of_atoms_that_moved_over_0.15_angstrom": {"Hf5": [4.37, 5.81, 6.12], "Hf6": [0.9, 1.91, 9.28], "Hf13": [7.67, 1.99, 4.5], "Hf14": [5.76, 3.35, 8.92], "Hf15": [9.05, 9.9, 5.05], "Hf16": [10.18, 3.76, 4.1], "Hf21": [1.82, 2.87, 2.34], "Hf23": [1.23, 5.32, 5.72], "Hf28": [1.81, -0.05, 0.91], "Hf29": [3.67, 2.52, 6.59], "Hf30": [4.47, 0.11, 9.53], "Hf34": [0.88, 9.02, 5.1], "O38": [3.02, 8.95, 5.2], "O43": [3.86, 9.29, 9.23], "O45": [1.51, 3.74, 9.23], "O47": [5.13, 1.48, 5.46], "O51": [0.44, 3.42, 5.58], "O52": [7.52, 2.43, 9.05], "O54": [3.03, 4.33, 5.57], "O58": [6.52, 10.57, 8.52], "O59": [3.92, 3.3, 2.65], "O66": [4.22, 10.31, 6.93], "O67": [7.7, 4.09, 4.28], "O71": [13.99, 1.25, 2.18], "O72": [8.85, 2.62, 2.85], "O76": [0.62, 5.47, 3.75], "O78": [3.2, 5.65, 10.24], "O81": [1.96, 1.81, 7.43], "O82": [4.73, 4.13, 7.33], "O83": [10.15, 2.57, 9.76], "O84": [2.05, 4.67, 1.53], "O86": [4.68, 1.72, 8.26], "O87": [10.36, 9.02, 3.7], "O88": [9.6, 2.24, 5.38], "O89": [2.58, 1.91, 4.85], "O92": [-0.12, 10.77, 5.11], "O99": [12.09, 2.26, 11.23], "O102": [0.02, 2.51, 3.03], "O104": [2.79, 0.95, 10.21], "O108": [6.46, 6.0, 5.94], "Pt109": [2.97, 10.91, 5.18]}}, {"charge": "0", "unpaired_electrons": 0, "carriers": "on or beside the defect", "lowest_of_the_charges_tried_at_fermi_levels": "above 2.45 eV and below 4.47 eV", "formation_energy_in_r2scan_ev": 2.38, "bonds_of_the_added_Pt": "O at 1.97, O at 2.02, Hf at 2.72 Å", "unpaired_electrons_tried_in_either_method": [0, 2], "starts": {"HSE06": 1, "r²SCAN": 20}, "largest_force_ev_per_angstrom": 0.033, "relaxed_positions_of_atoms_that_moved_over_0.15_angstrom": {"Hf5": [4.35, 5.85, 6.11], "Hf6": [0.92, 1.89, 9.24], "Hf9": [4.37, 1.5, 3.46], "Hf15": [9.07, 9.89, 5.06], "Hf21": [1.9, 2.82, 2.39], "Hf23": [1.22, 5.35, 5.73], "Hf28": [1.84, -0.04, 0.84], "Hf29": [3.64, 2.53, 6.49], "Hf30": [4.44, 0.04, 9.34], "Hf34": [0.89, 9.04, 5.1], "O38": [3.02, 9.11, 5.24], "O43": [3.69, 9.27, 9.37], "O46": [4.67, 7.1, 7.66], "O47": [5.05, 1.38, 5.44], "O51": [0.46, 3.42, 5.57], "O54": [3.02, 4.38, 5.54], "O58": [6.6, 10.66, 8.49], "O59": [4.02, 3.37, 2.66], "O66": [4.34, 10.26, 7.27], "O71": [14.24, 1.35, 1.88], "O75": [4.78, 10.44, 3.13], "O81": [1.95, 1.83, 7.32], "O82": [4.72, 4.13, 7.27], "O83": [10.15, 2.6, 9.72], "O84": [2.05, 4.62, 1.59], "O86": [4.65, 1.76, 8.18], "O87": [10.36, 9.01, 3.67], "O89": [2.58, 2.05, 4.55], "O92": [-0.29, 10.7, 5.21], "O99": [12.1, 2.25, 11.22], "O101": [9.94, 9.26, 6.75], "O102": [0.05, 2.48, 3.01], "O104": [2.76, 0.93, 10.03], "O107": [0.56, -0.21, 9.84], "O108": [6.45, 5.99, 5.9], "Pt109": [2.77, 11.03, 4.9]}}, {"charge": "−1", "unpaired_electrons": 1, "carriers": "on or beside the defect", "lowest_of_the_charges_tried_at_fermi_levels": "above 4.47 eV", "formation_energy_in_r2scan_ev": 5.94, "correction_included_in_hse06_ev": -0.26, "bonds_of_the_added_Pt": "O at 2.22, O at 2.31, Hf at 2.61, Hf at 2.65 Å", "atoms_with_most_spin": [{"atom": "Pt109", "spin": 0.45}, {"atom": "O38", "spin": 0.15, "from_the_added_atom_angstrom": 2.3, "bonds": "Hf at 2.13, Hf at 2.19, Hf at 2.27, Pt at 2.31 Å"}], "unpaired_electrons_tried_in_either_method": [1], "starts": {"HSE06": 1, "r²SCAN": 22}, "largest_force_ev_per_angstrom": 0.019, "relaxed_positions_of_atoms_that_moved_over_0.15_angstrom": {"Hf9": [4.5, 1.54, 3.54], "Hf15": [9.11, 9.84, 5.12], "Hf31": [0.36, 1.38, 5.99], "O54": [2.88, 4.93, 4.68], "O59": [4.24, 3.37, 2.68], "O61": [6.44, 1.46, 2.99], "O62": [10.74, 7.84, 8.73], "O89": [3.27, 2.46, 4.89], "O92": [-0.37, 10.66, 5.36], "O101": [9.89, 9.23, 6.89], "Pt109": [2.37, 11.2, 4.39]}}]}